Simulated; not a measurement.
{"formula": "La2Pt3InSi4", "space_group": "P-4m2", "property": "electric field gradients and quadrupole couplings", "method": {"name": "r²SCAN", "program": "dft", "known_error": "These runs use's own PAW data, which differ from the ground state's."}, "notes": ["The gradients are for atoms at rest. Vzz is the tensor's principal value of largest size. A coupling is the size of eQVzz/h, for the isotope's tabulated quadrupole moment Q (Stone, IAEA, INDC(NDS)-0833, 2021). A site's number counts its element's sites in the structure's order.", "Spin–orbit coupling is left out, which can move the gradients at and beside Pt and In. In our tests it moved some heavy elements' by next to nothing, and Bi's in Bi₂Se₃ by over half."], "caution": "Some of these results are doubtful; see the notes after them.", "values": {"sites": {"La": {"Vzz_1e21_V_per_m2": 4.91, "asymmetry": 0.74, "isotope": "139La", "quadrupole_coupling_size_MHz": 24.4, "highest_NQR_line_MHz": 4.94}, "Pt1": {"Vzz_1e21_V_per_m2": -16.7, "asymmetry": 0.0, "Vzz_axis": "along c"}, "Pt2": {"Vzz_1e21_V_per_m2": -2.8, "asymmetry": 0.87, "Vzz_axis": "along c (towards a neighbouring Si)"}, "In": {"Vzz_1e21_V_per_m2": -10.8, "asymmetry": 0.0, "isotope": "115In", "quadrupole_coupling_size_MHz": 201, "highest_NQR_line_MHz": 33.5}, "Si1": {"Vzz_1e21_V_per_m2": -2.68, "asymmetry": 0.0}, "Si2": {"Vzz_1e21_V_per_m2": -2.93, "asymmetry": 0.0}, "Si3": {"Vzz_1e21_V_per_m2": 0.55, "asymmetry": 0.42}}}, "structure": {"cell": {"a": 4.309, "c": 10.268}, "sites": [["La", "2g", 0, 0.5, 0.2614], ["Pt", "1a", 0, 0, 0], ["Pt", "2g", 0, 0.5, 0.6133], ["In", "1b", 0.5, 0.5, 0], ["Si", "1c", 0.5, 0.5, 0.5], ["Si", "1d", 0, 0, 0.5], ["Si", "2g", 0, 0.5, 0.8492]], "relaxed_in": "r²SCAN", "starting_structure": "a calculated one from the Alexandria database"}, "ground_state": {"method": "r²SCAN", "program": "dft", "energy_above_hull_meV_per_atom": 20, "magnetic_order": "none"}, "notes_on_the_results": {"notes": ["By Löwdin's projections in the DFT code, Pt1's d orbitals hold 9.02 electrons, and dxy + dx²−y² − (dxz + dyz)/2 − dz² is +0.06, with z along the axis of Vzz; Pt2's d orbitals hold 8.89 electrons, and dxy + dx²−y² − (dxz + dyz)/2 − dz² is −0.04, with z along the axis of Vzz. These counts move charge from anions to cations, so they compare only between sites with like neighbours, and to about 0.03 electron. A positive imbalance makes Vzz more positive, but uneven p orbitals, which aren't counted, often outweigh it.", "The gradient at Pt1 and Pt2 is what is left of large parts that cancel.", "At La, In, Si1, Si2 and Si3, a coarser mesh of k-points may change the gradient by up to a quarter, or by 0.04 × 10²¹ V/m² where it is small.", "We haven't compared a gradient at Pt1 and Pt2 with measurement, so the known error doesn't cover it.", "Where the asymmetry is near 1, Vzz's sign and axis say little."]}, "run_times": {"this_property": ["r²SCAN single point with electric field gradients (10 atoms, 2,048 k-points): 1.9 min on 4 vCPUs (Intel Xeon).", "r²SCAN single point with electric field gradients on a coarser k-mesh as a check (10 atoms, 968 k-points): 84 s on 4 vCPUs (Intel Xeon).", "r²SCAN single point (10 atoms, 486 k-points): 27 s on 4 vCPUs (AMD EPYC).", "Together these used 15 vCPU-minutes."]}}